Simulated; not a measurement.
{"formula": "Y2O2Se", "space_group": "P-3m1", "property": "band gap under pressure", "method": {"name": "r²SCAN, from cells of slightly less and more volume with the shape and atoms relaxed, at 0 K", "program": "dft", "known_error": "In our tests of r²SCAN on nine mostly stiff crystals without moments, the gap's dE/d ln V was on average 1.0 eV from the measured one and its dE/dP 7 meV per GPa, though a soft crystal's error per GPa can be many times that."}, "notes": ["The remaining notes are on the crystal's structure and ground state.", "The gap in r²SCAN is typically 20 to 30% too narrow, by our tests."], "caution": "The crystal's structure or ground state is in some doubt; see the notes after the results.", "values": {"gap_slope_with_pressure_meV_per_GPa": 14.6, "gap_slope_with_log_volume_eV": -1.72, "least_direct_gap_slope_with_log_volume_eV": -2.83, "hydrostatic_bulk_modulus_GPa": 118}, "structure": {"cell": {"a": 3.833, "c": 6.804}, "sites": [["Y", "2d", "1/3", "2/3", 0.2912], ["O", "2d", "1/3", "2/3", 0.6254], ["Se", "1a", 0, 0, 0]], "relaxed_in": "r²SCAN", "starting_structure": "a calculated one from the Materials Project"}, "ground_state": {"method": "r²SCAN", "program": "dft", "energy_above_hull_meV_per_atom": 0, "band_gap_eV": 2.56, "magnetic_order": "none"}, "notes_on_the_results": {"notes": ["With 2% less and more volume (steps of 0.02 in ln V), and the shape and atoms relaxed, the pressure changes by +2.47 and −2.25 GPa, which is a bulk modulus of 118 GPa. Each 1% of volume changes a by 0.34% and c by 0.33%.", "The r²SCAN gap changes by +32 meV when squeezed and by −37 meV when stretched, so dE/d ln V is −1.72 eV and dE/dP is 14.6 meV per GPa.", "The least direct gap changes by +53 meV when squeezed and by −60 meV when stretched, so its dE/d ln V is −2.83 eV and its dE/dP is 24.0 meV per GPa.", "The remaining notes are on the crystal's structure and ground state.", "Learned potentials relaxed some other structures of this formula and put them higher, and DFT didn't calculate them, so one may still be lower."]}, "run_times": {"this_property": ["r²SCAN relaxation in a fixed cell, 5 runs (5 atoms, 576 k-points): from 9 s (2 steps) to 13 s (4 steps) on 4 vCPUs (AMD EPYC), summing to 56 s.", "r²SCAN single point with band energies, 3 runs (5 atoms, 144 k-points, bands at 52 k-points): 4 to 6 s each on 4 vCPUs (AMD EPYC), summing to 15 s.", "Together these used 4.7 vCPU-minutes."]}}